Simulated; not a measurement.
{"formula": "LaMn3Si2", "space_group": "C2/m", "property": "plasma frequency and Fermi velocity", "method": {"name": "r²SCAN", "program": "The DFT code and BoltzTraP2 26.3.1", "known_error": "In our tests on 28 metals, its plasma frequencies missed the measured ones by 13% in the median and were mostly too high, most of all in the magnets Fe and FeSn, at 1.7 and 2.6 times the measured."}, "notes": ["BoltzTraP2 interpolated the bands from 282 irreducible k-points. The sums over the Fermi surface are at 300 K, without spin–orbit coupling. The plasma frequency is Drude's, unscreened. All electrons are taken to have one mean free path λ, which isn't calculated. Correlations that make electrons heavier are left out.", "These are the figures of the magnetic order that is given, and can change much with that order.", "The remaining notes are on the crystal's structure and ground state.", "r²SCAN can give a metal moments that are too large, or that the real one lacks, and can choose the wrong order.", "r²SCAN's large moments on Mn made several metals' volumes over 5% too large in our tests."], "structure": {"cell": {"a": 15.463, "b": 4.052, "c": 7.628, "beta": 115}, "sites": [["La", "4i", 0.152, 0, 0.0656], ["Mn", "4i", 0.0369, 0, 0.372], ["Mn", "4i", 0.3176, 0, 0.548], ["Mn", "4i", 0.4127, 0, 0.3383], ["Si", "4i", 0.1906, 0, 0.6747], ["Si", "4i", 0.4792, 0, 0.8274]], "relaxed_in": "r²SCAN", "starting_structure": "a calculated one from the Alexandria database"}, "values": {"plasma_frequency_eV": 1.62, "rms_fermi_velocity_1e5_m_per_s": 1.61, "resistivity_times_mean_free_path_1e-16_ohm_m2": 33.9, "lowest_plasma_frequency_eV": 1.32, "highest_plasma_frequency_eV": 1.96, "resistivity_times_mean_free_path_along_best_axis_1e-16_ohm_m2": 25.9, "resistivity_times_mean_free_path_along_worst_axis_1e-16_ohm_m2": 44.9}, "ground_state": {"method": "r²SCAN", "program": "dft", "energy_above_hull_meV_per_atom": 38, "magnetic_order": "antiferromagnetic"}, "notes_on_the_results": {"notes": ["The plasma frequency is 1.96 eV along b, 1.51 at 3° from a and 1.32 at 3° from the normal to the ab plane, with a root mean square of 1.62. On their own k-mesh, these sums have 0.70 states per eV and atom at the Fermi level.", "The resistivity times λ is 25.9 × 10⁻¹⁶ Ω m² along b, 36.2 at 14° from a and 44.9 at 14° from the normal to the ab plane, with a harmonic mean of 33.9."]}, "run_times": {"this_property": ["r²SCAN single point with band energies, 3 runs (12 atoms, 432 k-points, spin-polarised): from 31 s (bands at 112 k-points) to 94 s (bands at 320 k-points) on 16 vCPUs, summing to 3.1 min.", "BoltzTraP2, band interpolation and Boltzmann transport, 2 runs (12 atoms, 12 bands): 5 s (112 irreducible k-points) and 6 s (282 irreducible k-points) on 4 vCPUs (AMD EPYC).", "Together these used 50 vCPU-minutes."]}}